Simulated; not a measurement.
{"formula": "Pb2V2O5(SeO3)2", "space_group": "P-1", "property": "relaxed structure and ground state", "method": {"name": "optB86b-vdW", "program": "VASP 6.6.1", "in_general": "The crystal is relaxed with density functional theory in VASP, a plane-wave PAW code, using optB86b-vdW, a nonlocal van der Waals functional, with spin. DFT starts from a learned potential's guess (PET-MAD or PET-OMat) where that lies near the starting structure, and from the starting structure too where the guess goes far. A few collinear magnetic orders are tried wherever a moment survives, and the relaxation keeps the starting symmetry unless such an order lowers it. All this is at 0 K, for perfectly ordered crystals, without zero-point energy, spin–orbit coupling or a Hubbard U. VASP gives the energies, forces and stresses, and our own optimiser moves the atoms and the cell, with the stress corrected for the finite cutoff.", "caveats": ["Spin–orbit coupling, which is left out, may narrow this gap. In our tests on 186 insulators with lead, pooled over methods from PBE and r²SCAN to hybrids and G₀W₀, it took 0.3 eV off the gap in the median, and up to 1.4."]}, "structure": {"cell": {"a": 6.837, "b": 7.182, "c": 9.846, "alpha": 96.71, "beta": 93.02, "gamma": 95.36}, "sites": [["Pb", "2i", 0.1294, 0.4513, 0.2554], ["Pb", "2i", 0.1737, 0.1423, 0.8987], ["V", "2i", 0.3354, 0.9458, 0.2468], ["V", "2i", 0.3373, 0.839, 0.5496], ["Se", "2i", 0.338, 0.6608, 0.949], ["Se", "2i", 0.339, 0.4005, 0.5976], ["O", "2i", 0.1173, 0.7521, 0.9211], ["O", "2i", 0.1155, 0.7293, 0.5314], ["O", "2i", 0.1343, 0.7867, 0.2254], ["O", "2i", 0.2266, 0.3996, 0.7481], ["O", "2i", 0.2607, 0.1273, 0.176], ["O", "2i", 0.2708, 0.4706, 0.0376], ["O", "2i", 0.3315, 0.0269, 0.4344], ["O", "2i", 0.3629, 0.9731, 0.7083], ["O", "2i", 0.4447, 0.7037, 0.3682], ["O", "2i", 0.4549, 0.8238, 0.0876], ["O", "2i", 0.464, 0.631, 0.6228]], "relaxed_in": "optB86b-vdW", "starting_structure": "a measured one from the Crystallography Open Database", "before_relaxation": {"space_group": "P-1", "cell": {"a": 6.832, "b": 7.181, "c": 9.857, "alpha": 96.03, "beta": 93.66, "gamma": 95.45}, "sites": [["Pb", "2i", 0.1366, 0.4492, 0.2531], ["Pb", "2i", 0.1778, 0.1435, 0.8967], ["V", "2i", 0.3343, 0.9421, 0.2479], ["V", "2i", 0.3427, 0.8411, 0.5517], ["Se", "2i", 0.3335, 0.6621, 0.953], ["Se", "2i", 0.3416, 0.403, 0.6021], ["O", "2i", 0.1173, 0.7511, 0.9223], ["O", "2i", 0.1202, 0.7345, 0.5298], ["O", "2i", 0.1332, 0.785, 0.2276], ["O", "2i", 0.2287, 0.3922, 0.7468], ["O", "2i", 0.2608, 0.1207, 0.175], ["O", "2i", 0.2685, 0.4733, 0.0389], ["O", "2i", 0.3345, 0.0283, 0.4327], ["O", "2i", 0.3615, 0.972, 0.7088], ["O", "2i", 0.4472, 0.7025, 0.3676], ["O", "2i", 0.451, 0.8193, 0.0872], ["O", "2i", 0.4632, 0.6279, 0.6275]]}}, "values": {"volume_Å3_per_atom": 14.03, "density_g_per_cm3": 5.92, "formation_energy_eV_per_atom": -1.688, "band_gap_eV": 2.36, "least_direct_gap_eV": 2.44, "magnetic_order": "none"}, "measured": ["Measured at an unlisted temperature: a = 6.832 Å, b = 7.181 Å, c = 9.857 Å, α = 96.03°, β = 93.66° and γ = 95.45° (Li et al., Inorganic Chemistry, 2010; COD 4315913). The relaxed volume is 0.1% smaller. In the measured cell, the relaxed fractional coordinates put every atom within 0.06 Å of its measured place."], "notes_on_the_results": {"notes": ["Relaxed Pb₂V₂O₅(SeO₃)₂: space group P-1, 34 atoms in the primitive cell, 14.03 Å³ per atom, 5.92 g/cm³", "Neighbours: Pb1 has 6 O at 2.41 to 2.78 Å [2 more O at 3.08 to 3.10 Å]. Pb2 has 8 O at 2.50 to 2.83 Å [1 more O at 3.39 Å]. V1 has 6 O (5 at 1.66 to 2.10 and 1 at 2.38 Å) [VO₆ octahedron, uneven bonds, angles 72 to 103°]. V2 has 6 O at 1.63 to 2.37 Å [VO₆ octahedron, uneven bonds, angles 76 to 108°]. Se1 and Se2 have 3 O at 1.70 to 1.79 Å [SeO₃ trigonal pyramid]. O1 has 1 Se at 1.72 Å and 3 Pb (1 at 2.58 and 2 at 2.83 Å). O2 has 1 V at 1.63 Å. O3 and O5 have 1 V at 1.66 to 1.69 Å and 2 Pb at 2.46 to 2.78 Å. O4 and O6 have 1 Se at 1.70 to 1.74 Å and 2 Pb at 2.41 to 2.75 Å. O7 has 3 V (1 at 1.86, 1 at 1.87 and 1 at 2.37 Å, the nearest two 116° apart). O8 has 2 V at 1.73 and 2.10 Å (107° apart) and 1 Pb at 2.59 Å. O9 has 1 Se at 1.75 Å, 2 V at 2.13 and 2.38 Å and 1 Pb at 2.78 Å. O10 has 1 Se at 1.79 Å, 1 V at 1.96 Å (Se–O–V 128°) and 1 Pb at 2.52 Å. O11 has 1 Se at 1.78 Å and 1 V at 1.98 Å (Se–O–V 119°). The shortest V–V distance is 3.09 Å, Pb–V 3.66 Å and Pb–Pb 3.79 Å.", "Formation energy: −1.688 eV per atom, from fcc Pb (space group Fm-3m), bcc V (space group Im-3m), trigonal Se (space group P3_121) and O₂ molecules.", "Magnetism: no moments survive from a start with parallel spins.", "Band gap (optB86b-vdW): 2.36 eV, indirect, from a point near k = (0.23, 0.07, −0.46) to a point near k = (−0.4, 0.4, 0.33). The least direct gap is 2.44 eV, at a point near k = (0.27, 0.11, −0.43). Spin–orbit coupling, which is left out, may narrow this gap. In our tests on 186 insulators with lead, pooled over methods from PBE and r²SCAN to hybrids and G₀W₀, it took 0.3 eV off the gap in the median, and up to 1.4. Here k is in the reciprocal axes of the conventional cell."]}, "run_times": {"this_calculation": ["The learned potential PET-OMat, first guess at the structure, which DFT may not use (34 atoms): 12 s on 4 vCPUs (AMD EPYC).", "VASP, optB86b-vdW single point (34 atoms, 12 k-points, spin-polarised, light settings): 3.2 min on 32 vCPUs (Intel Xeon).", "The learned potential PET-OMat, finite-difference Hessian to precondition DFT's relaxation, 3 runs (34 atoms): 16 to 17 s each on 4 vCPUs (AMD EPYC), summing to 50 s.", "VASP, optB86b-vdW relaxation, 3 runs (34 atoms): from 8.7 min (12 k-points, 3 steps) to 22 min (60 k-points, 3 steps) on 32 vCPUs (AMD EPYC), summing to 43 min.", "VASP, optB86b-vdW single point with band energies (34 atoms, 24 k-points, bands at 182 k-points): 31 min on 32 vCPUs (AMD EPYC).", "Together these used 41 vCPU-hours."]}}